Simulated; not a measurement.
{"material": "amorphous Fe₅₅Co₃₄Ta₁₁", "nominal_atomic_percent": {"Co": 34.0, "Fe": 55.0, "Ta": 11.0}, "how_its_cells_were_made": "The learned potential PET-OMat-S 1.0 cooled 4 melts of about 100 atoms (starting temperature 1700 to 1900 K) at 14 to 130 K/ps, with its pressure corrected to DFT's, to 45% of their starting temperature, and then to 300 K in a few ps. VASP, in r²SCAN at one k-point, with collinear spin from a ferromagnetic start, then relaxed each glass's atoms and volume at 0 K. So fast a quench leaves more disorder than a real glass has, and the composition may really crystallise or unmix.", "cell": "Number 2 of 4. One cell's values scatter about the glass's.", "atoms_in_the_cell": {"Co": 35, "Fe": 56, "Ta": 11}, "structure": {"method": "A learned potential's quench, relaxed in r²SCAN by VASP.", "cubic_cell_side_angstrom": 10.785, "positions_angstrom": {"Co": [[5.18, 8.19, 0.2], [0.12, 1.12, 0.8], [2.65, 3.43, 2.97], [3.88, 10.13, 0.35], [4.35, 3.39, 1.42], [9.8, 6.34, 3.76], [5.52, 10.12, 7.24], [1.91, 0.76, 10.02], [8.23, 5.9, 7.97], [2.77, 2.41, 8.27], [6.65, 3.52, 0.32], [3.91, 5.45, 2.72], [5.03, 1.26, 1.74], [8.23, 0.07, 3.57], [2.44, 1.14, 1.8], [5.99, 6.29, 7.33], [7.44, 8.17, 1.04], [0.43, 8.16, 2.67], [8.92, 7.59, 9.69], [1.29, 5.11, 6.65], [5.95, 0.64, 3.8], [2.15, 2.95, 0.17], [4.15, 9.75, 2.62], [2.28, 9.44, 9.0], [9.76, 5.45, 5.88], [4.98, 5.68, 0.47], [9.65, 3.13, 5.46], [0.53, 3.13, 1.93], [5.64, 2.27, 8.64], [8.63, 0.37, 1.3], [4.45, 10.08, 5.06], [8.78, 4.85, 10.11], [8.07, 2.9, 9.04], [0.64, 4.2, 4.46], [7.79, 6.68, 5.66]], "Fe": [[10.57, 10.64, 2.78], [6.39, 4.69, 9.07], [2.85, 2.95, 5.49], [7.32, 0.67, 8.11], [7.25, 5.92, 0.68], [3.03, 8.94, 6.48], [7.2, 3.8, 6.73], [3.72, 7.71, 4.28], [9.93, 4.19, 7.86], [9.06, 4.5, 2.15], [3.62, 0.27, 8.11], [0.86, 2.73, 6.8], [2.71, 5.25, 0.6], [7.9, 4.32, 4.29], [0.03, 9.0, 9.2], [0.71, 0.55, 8.01], [6.61, 7.2, 9.48], [8.9, 8.75, 2.64], [9.44, 0.67, 9.7], [10.63, 6.16, 9.07], [6.23, 4.67, 2.46], [0.12, 4.67, 0.21], [9.3, 9.97, 7.58], [7.62, 1.98, 4.99], [6.92, 1.24, 10.61], [3.56, 6.58, 6.67], [9.94, 7.44, 7.23], [1.15, 1.83, 4.03], [7.14, 2.28, 2.39], [2.96, 7.69, 1.97], [9.84, 9.22, 0.59], [7.79, 9.63, 9.93], [2.3, 0.67, 6.05], [2.98, 7.62, 10.33], [9.54, 6.71, 1.22], [5.42, 7.2, 2.3], [9.52, 2.22, 3.17], [0.73, 9.35, 6.64], [3.61, 1.2, 3.85], [9.29, 1.82, 7.41], [5.0, 3.31, 4.13], [4.23, 3.84, 9.84], [9.01, 2.67, 0.53], [7.49, 8.44, 7.44], [6.43, 10.19, 1.55], [4.27, 6.09, 9.07], [5.56, 10.28, 9.57], [2.92, 5.18, 4.77], [0.81, 7.17, 0.2], [7.65, 6.61, 3.1], [4.13, 1.55, 10.35], [7.49, 10.52, 5.86], [4.48, 8.35, 8.41], [0.19, 2.61, 9.42], [5.46, 8.13, 6.07], [1.72, 7.39, 8.01]], "Ta": [[5.58, 5.81, 4.81], [10.23, 0.57, 5.41], [1.18, 7.15, 5.22], [1.09, 5.7, 2.52], [4.39, 4.19, 7.12], [1.53, 9.65, 0.87], [9.37, 8.61, 5.03], [5.18, 1.57, 6.16], [1.93, 4.82, 8.96], [1.85, 9.78, 4.03], [6.49, 8.82, 3.91]]}}, "density": {"method": "The volume that VASP's r²SCAN gave after the learned potential's quench.", "known_error": "Against 31 measured amorphous metals it was 3% high on average, and its root-mean-square error in a change was 9%.", "g_per_cm3": 9.5}}